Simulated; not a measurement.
{"formula": "C38H38O2", "space_group": "P-1", "property": "electric field gradients and quadrupole couplings", "method": {"name": "r²SCAN+rVV10", "program": "dft", "known_error": "In our tests on 74 crystals, 83 quadrupole couplings of various elements lay typically 10% from the measured ones, and within 25% four times in five, though small ones can be far off."}, "notes": ["The gradients are for atoms at rest. Vzz is the tensor's principal value of largest size. A coupling is the size of eQVzz/h, for the isotope's tabulated quadrupole moment Q (Stone, IAEA, INDC(NDS)-0833, 2021). A site's number counts its element's sites in the structure's order.", "Our tests had no ²H. Where water or a CH₃, NH₃ or NH₄ group turns, a measured coupling is an average, and can be far smaller."], "caution": "The crystal's structure or ground state is in some doubt; see the notes after the results.", "structure": {"cell": {"a": 5.397, "b": 8.008, "c": 15.642, "alpha": 92.94, "beta": 95.06, "gamma": 91.81}, "sites": [["C", "2i", 0.0099, 0.1411, 0.0605], ["C", "2i", 0.0078, 0.2845, 0.1222], ["C", "2i", 0.0303, 0.6191, 0.2221], ["C", "2i", 0.0356, 0.758, 0.2792], ["C", "2i", 0.0939, 0.2586, 0.4504], ["C", "2i", 0.1169, 0.7586, 0.6214], ["C", "2i", 0.164, 0.993, 0.9346], ["C", "2i", 0.1755, 0.1352, 0.9952], ["C", "2i", 0.208, 0.3513, 0.1709], ["C", "2i", 0.2083, 0.4966, 0.2306], ["C", "2i", 0.225, 0.778, 0.3455], ["C", "2i", 0.2527, 0.5959, 0.6228], ["C", "2i", 0.2945, 0.9051, 0.6086], ["C", "2i", 0.3274, 0.9928, 0.8681], ["C", "2i", 0.3512, 0.2675, 0.985], ["C", "2i", 0.3982, 0.5185, 0.299], ["C", "2i", 0.4071, 0.6595, 0.3556], ["C", "2i", 0.4995, 0.1198, 0.8625], ["C", "2i", 0.5116, 0.2588, 0.9221], ["H", "2i", 0.0201, 0.2854, 0.5124], ["H", "2i", 0.1043, 0.1491, 0.7298], ["H", "2i", 0.0375, 0.778, 0.6832], ["H", "2i", 0.1123, 0.3929, 0.8314], ["H", "2i", 0.1735, 0.6644, 0.869], ["H", "2i", 0.1243, 0.4894, 0.6286], ["H", "2i", 0.1947, 0.1429, 0.4549], ["H", "2i", 0.2265, 0.3595, 0.4395], ["H", "2i", 0.1978, 0.0227, 0.6069], ["H", "2i", 0.2343, 0.8876, 0.3895], ["H", "2i", 0.3121, 0.8898, 0.82], ["H", "2i", 0.3843, 0.291, 0.1676], ["H", "2i", 0.3426, 0.5769, 0.5628], ["H", "2i", 0.3572, 0.3772, 0.0285], ["H", "2i", 0.377, 0.886, 0.5475], ["H", "2i", 0.3527, 0.6404, 0.0831], ["H", "2i", 0.3756, 0.8845, 0.1881], ["H", "2i", 0.4456, 0.9181, 0.66], ["H", "2i", 0.4447, 0.3219, 0.5931], ["O", "2i", 0.438, 0.606, 0.6941]], "relaxed_in": "r²SCAN+rVV10", "starting_structure": "a measured one from the Crystallography Open Database"}, "values": {"sites": {"C1": {"Vzz_1e21_V_per_m2": 2.27, "asymmetry": 0.33}, "C2": {"Vzz_1e21_V_per_m2": 2.49, "asymmetry": 0.47}, "C3": {"Vzz_1e21_V_per_m2": 2.95, "asymmetry": 0.15}, "C4": {"Vzz_1e21_V_per_m2": 2.58, "asymmetry": 0.05}, "C5": {"Vzz_1e21_V_per_m2": 0.45, "asymmetry": 0.22}, "C6": {"Vzz_1e21_V_per_m2": -0.57, "asymmetry": 0.22}, "C7": {"Vzz_1e21_V_per_m2": 2.58, "asymmetry": 0.12}, "C8": {"Vzz_1e21_V_per_m2": 2.66, "asymmetry": 0.11}, "C9": {"Vzz_1e21_V_per_m2": 2.62, "asymmetry": 0.44}, "C10": {"Vzz_1e21_V_per_m2": 1.99, "asymmetry": 0.39}, "C11": {"Vzz_1e21_V_per_m2": 2.8, "asymmetry": 0.23}, "C12": {"Vzz_1e21_V_per_m2": 4.36, "asymmetry": 0.11}, "C13": {"Vzz_1e21_V_per_m2": 0.51, "asymmetry": 0.56}, "C14": {"Vzz_1e21_V_per_m2": 2.7, "asymmetry": 0.37}, "C15": {"Vzz_1e21_V_per_m2": 2.8, "asymmetry": 0.33}, "C16": {"Vzz_1e21_V_per_m2": -3.45, "asymmetry": 0.17}, "C17": {"Vzz_1e21_V_per_m2": 1.87, "asymmetry": 0.3}, "C18": {"Vzz_1e21_V_per_m2": 3.1, "asymmetry": 0.17}, "C19": {"Vzz_1e21_V_per_m2": 2.96, "asymmetry": 0.21}, "H1": {"Vzz_1e21_V_per_m2": 2.74, "asymmetry": 0.03, "isotope": "2H", "quadrupole_coupling_size_MHz": 0.189, "highest_NQR_line_MHz": 0.143}, "H2": {"Vzz_1e21_V_per_m2": 2.9, "asymmetry": 0.07, "isotope": "2H", "quadrupole_coupling_size_MHz": 0.201, "highest_NQR_line_MHz": 0.154}, "H3": {"Vzz_1e21_V_per_m2": 2.64, "asymmetry": 0.0, "isotope": "2H", "quadrupole_coupling_size_MHz": 0.183, "highest_NQR_line_MHz": 0.137}, "H4": {"Vzz_1e21_V_per_m2": 2.84, "asymmetry": 0.06, "isotope": "2H", "quadrupole_coupling_size_MHz": 0.196, "highest_NQR_line_MHz": 0.15}, "H5": {"Vzz_1e21_V_per_m2": 2.81, "asymmetry": 0.06, "isotope": "2H", "quadrupole_coupling_size_MHz": 0.194, "highest_NQR_line_MHz": 0.149}, "H6": {"Vzz_1e21_V_per_m2": 2.61, "asymmetry": 0.06, "isotope": "2H", "quadrupole_coupling_size_MHz": 0.181, "highest_NQR_line_MHz": 0.138}, "H7": {"Vzz_1e21_V_per_m2": 2.85, "asymmetry": 0.03, "isotope": "2H", "quadrupole_coupling_size_MHz": 0.197, "highest_NQR_line_MHz": 0.149}, "H8": {"Vzz_1e21_V_per_m2": 2.8, "asymmetry": 0.03, "isotope": "2H", "quadrupole_coupling_size_MHz": 0.193, "highest_NQR_line_MHz": 0.146}, "H9": {"Vzz_1e21_V_per_m2": 2.82, "asymmetry": 0.02, "isotope": "2H", "quadrupole_coupling_size_MHz": 0.195, "highest_NQR_line_MHz": 0.147}, "H10": {"Vzz_1e21_V_per_m2": 2.92, "asymmetry": 0.06, "isotope": "2H", "quadrupole_coupling_size_MHz": 0.202, "highest_NQR_line_MHz": 0.155}, "H11": {"Vzz_1e21_V_per_m2": 2.87, "asymmetry": 0.06, "isotope": "2H", "quadrupole_coupling_size_MHz": 0.199, "highest_NQR_line_MHz": 0.152}, "H12": {"Vzz_1e21_V_per_m2": 2.86, "asymmetry": 0.05, "isotope": "2H", "quadrupole_coupling_size_MHz": 0.198, "highest_NQR_line_MHz": 0.151}, "H13": {"Vzz_1e21_V_per_m2": 2.59, "asymmetry": 0.07, "isotope": "2H", "quadrupole_coupling_size_MHz": 0.179, "highest_NQR_line_MHz": 0.137}, "H14": {"Vzz_1e21_V_per_m2": 2.93, "asymmetry": 0.06, "isotope": "2H", "quadrupole_coupling_size_MHz": 0.202, "highest_NQR_line_MHz": 0.155}, "H15": {"Vzz_1e21_V_per_m2": 2.78, "asymmetry": 0.03, "isotope": "2H", "quadrupole_coupling_size_MHz": 0.192, "highest_NQR_line_MHz": 0.145}, "H16": {"Vzz_1e21_V_per_m2": 2.9, "asymmetry": 0.06, "isotope": "2H", "quadrupole_coupling_size_MHz": 0.2, "highest_NQR_line_MHz": 0.153}, "H17": {"Vzz_1e21_V_per_m2": 2.86, "asymmetry": 0.06, "isotope": "2H", "quadrupole_coupling_size_MHz": 0.198, "highest_NQR_line_MHz": 0.151}, "H18": {"Vzz_1e21_V_per_m2": 2.8, "asymmetry": 0.02, "isotope": "2H", "quadrupole_coupling_size_MHz": 0.193, "highest_NQR_line_MHz": 0.146}, "H19": {"Vzz_1e21_V_per_m2": 2.93, "asymmetry": 0.09, "isotope": "2H", "quadrupole_coupling_size_MHz": 0.202, "highest_NQR_line_MHz": 0.156}, "O": {"Vzz_1e21_V_per_m2": 17.1, "asymmetry": 0.66, "Vzz_axis": "at 30° to its shortest bond (to C)", "isotope": "17O", "quadrupole_coupling_size_MHz": 10.6, "highest_NQR_line_MHz": 2.96}}}, "ground_state": {"method": "r²SCAN+rVV10", "program": "dft", "energy_above_hull_meV_per_atom": 149, "magnetic_order": "none"}, "notes_on_the_results": {"notes": ["By Löwdin's projections, O's p orbital along the axis of Vzz holds 1.26 electrons, and the two across it 1.73 each on average. These counts move charge from anions to cations, so they compare only between sites with like neighbours, and to about 0.03 electron. In our tests such counts followed large changes of a gradient, but not always those of about 10%.", "The remaining notes are on the crystal's structure and ground state.", "Its volume ends 8% smaller than in the measured structure from which it began. The calculation leaves out thermal and zero-point expansion.", "In our tests on crystals of molecules, so narrow a gap in r²SCAN+rVV10 was typically 25 to 40% narrower than HSE06's, which may itself be too narrow."]}, "run_times": {"this_property": ["r²SCAN+rVV10 single point with electric field gradients (78 atoms, 70 k-points): 28 s on 16 vCPUs (AMD EPYC).", "r²SCAN+rVV10 single point (78 atoms, 70 k-points): 70 s on 16 vCPUs (Intel Xeon).", "Together these used 26 vCPU-minutes."]}}